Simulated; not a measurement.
{"formula": "Mg2MnAl3S8", "space_group": "R-3m", "property": "magnetocrystalline anisotropy and orbital moments", "method": {"name": "r²SCAN with spin–orbit coupling, in the projected form, by second variation, summed by tetrahedra", "program": "dft", "known_error": "On 20 ferromagnetic metals in our tests, given their measured structures and orders, it had the measured easy direction for 16 and the anisotropy constant within a factor of two for 10, but another order can reverse its sign. r²SCAN has no unique form for spins that can tilt. On 60 random magnets with small cells, in the DFT code but with smearing, older PAW data and coarser k-meshes, the spin–orbit part in its multicollinear form, which we trust less, differed from the projected form's by a median of 21%, and had the other sign for 6. In the projected form, second variation came within 10% of self-consistent runs for 56 of the 58 of those that had both."}, "notes": ["The anisotropy is for 0 K, and includes the dipolar energy.", "The remaining notes are on the crystal's structure and ground state.", "Without a U, r²SCAN can turn an insulating sulfide or selenide with moments into a metal, as r²SCAN did GaV₄S₈ in our tests, though most such metals had no gap in HSE06 either.", "r²SCAN can give a metal moments that are too large, or that the real one lacks, and can choose the wrong order."], "caution": "The crystal's structure or ground state is in some doubt; see the notes after the results.", "structure": {"cell": {"a": 7.204, "c": 17.741}, "sites": [["Mg", "6c", 0, 0, 0.3749], ["Mn", "3a", 0, 0, 0], ["Al", "9d", 0.5, 0, 0.5], ["S", "6c", 0, 0, 0.2385], ["S", "18h", 0.1519, 0.8481, 0.0892]], "relaxed_in": "r²SCAN", "starting_structure": "a calculated one from the Materials Project"}, "values": {"anisotropy_constant_MJ_per_m3": -0.01, "anisotropy_energy_meV_per_magnetic_atom": -0.017, "easy_plane_at_right_angles_to": "c", "direction_is_clear_of_the_k_point_error": true, "spin_magnetisation_T": 0.18}, "ground_state": {"method": "r²SCAN", "program": "dft", "energy_above_hull_meV_per_atom": 31, "magnetic_order": "ferromagnetic"}, "notes_on_the_results": {"notes": ["Spin–orbit coupling is added to the collinear state by second variation. In r²SCAN the spin moments within atomic spheres are Mn 3.82 μB.", "The spins lie in the plane at right angles to c. Along c they cost 0.0169 meV per magnetic atom more, so K = −0.0102 MJ/m³, to within about 0.0010 from the k-points and how they are summed.", "In meV per magnetic atom, the energy along a less that along c is made of −0.0151 from spin–orbit coupling in second variation with smearing, −0.0019 from removing the smearing and +0.0001 from the dipolar fields between the atoms (without a sample's shape). Half the change in each element's spin–orbit energy is Mg +0.0006, Mn −0.0172, Al +0.0001, S +0.0011. That splits what two elements cause together equally between them, and would add up to the first part if second order were exact.", "Orbital moments projected on orthogonalised (Löwdin) atomic orbitals are all under 0.002 μB.", "The anisotropy field 2|K|/M would be 0.146 T, but no field, magnetic hardness or energy product is given as a value where μ₀M is under 0.2 T.", "The dipolar part is summed over the spin density of the run without spin–orbit coupling. It leaves out each atom's field on itself, taking an atom to be all the points that lie nearest to it. With touching spheres as the atoms, it would be −0.0024 meV per magnetic atom, in place of +0.0001.", "In its projected form, r²SCAN sees the spin density only along the direction that is being tested, so a tilt of the spins away from that direction has no exchange field.", "The finest k-mesh has 1,000 points. The directions' energies are summed on it by tetrahedra, which have no smearing but converge more slowly with the k-mesh. The density, the spin and orbital moments and the elements' shares have a Gaussian smearing of 0.1 eV. The PAW data and the cutoff, of 528 eV, are the defaults of the DFT code.", "The remaining notes are on the crystal's structure and ground state.", "The Mn ions lie on a symmetry axis and, by a rough count from the net moment, may have their d level partly filled, and no run started from a Jahn–Teller distortion that alternates from ion to ion. So r²SCAN could have missed a gap that needs such a distortion, or an order of the orbitals or charges.", "The ground state's Fermi level lies about 0.4 eV below a gap of about 0.9 eV, with 1 hole between them for every 14 atoms."]}, "run_times": {"this_property": ["r²SCAN single point (14 atoms, 5×5×5 k-mesh, spin-polarised): 30 s on 4 vCPUs (Intel Xeon).", "NumPy and SciPy, dipolar sum over the spin density: 17 s on 4 vCPUs (Intel Xeon).", "r²SCAN single point with force-theorem magnetic anisotropy, continued from the converged state (14 atoms, 5×5×5 k-mesh, 10×10×10 k-mesh for the non-self-consistent bands, spin-polarised): 3.6 min on 4 vCPUs (Intel Xeon).", "Together these used 17 vCPU-minutes."]}}